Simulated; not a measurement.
{"formula": "Ce2ONTe", "space_group": "I-4m2", "property": "band gap", "method": {"name": "HSE06, without phonons or spin–orbit coupling", "program": "dft", "known_error": "We have no test on such magnets, and in our tests on 44 magnetic insulators of 3d metals HSE06 missed the measured gap by 0.7 eV on average."}, "notes": ["Whether the gap is direct is judged in the zone of the magnetic cell, which is 4 times as large as the crystal's primitive cell and folds its bands.", "Spin–orbit coupling, which is left out, may narrow or close this gap.", "In our tests on 257 tellurides, it took 0.2 eV off the gap in the median, and up to 0.6.", "HSE06 with spin–orbit coupling isn't set up here for magnets.", "The remaining notes are on the crystal's structure and ground state.", "r²SCAN leaves the 4f electron of trivalent Ce at the Fermi level, which can make an insulator a metal. A partly filled 4f shell has several states in r²SCAN, and a calculation can end in one that is up to 0.1 eV per atom above the lowest.", "r²SCAN can give a metal moments that are too large, or that the real one lacks, and can choose the wrong order."], "caution": "Some of these results are doubtful; see the notes after them.", "structure": {"cell": {"a": 4.031, "c": 12.844}, "sites": [["Ce", "4e", 0, 0, 0.3385], ["O", "2c", 0, 0.5, 0.25], ["N", "2d", 0, 0.5, 0.75], ["Te", "2a", 0, 0, 0]], "relaxed_in": "r²SCAN", "starting_structure": "a calculated one from the Alexandria database"}, "values": {"band_gap_eV": 0.41, "gap_type": "direct", "least_direct_gap_eV": 0.41, "band_gap_with_spin_orbit_eV": null, "sizes_of_the_largest_moments_within_atomic_spheres_μB": {"Ce": 0.55}}, "ground_state": {"method": "r²SCAN", "program": "dft", "energy_above_hull_meV_per_atom": 10, "band_gap_eV": 0.0, "band_gap_with_spin_orbit_eV": 0.0, "magnetic_order": "antiferromagnetic"}, "notes_on_the_results": {"notes": ["HSE06's state is the lower of two that were found with the d or f orbitals filled differently, by 2 meV per atom."]}, "run_times": {"this_property": ["HSE06 single point with band energies, 3 runs (20 atoms, 75 k-points, spin-polarised): from 82 min (bands at 10 k-points) to 1.7 h (bands at 8 k-points) on 32 vCPUs (Intel Xeon), summing to 4.6 h.", "PBEsol+U single point, with its SCF unconverged (20 atoms, 12 k-points, spin-polarised): 20 min on 4 vCPUs (Intel Xeon).", "PBEsol+U single point, with its SCF unconverged (20 atoms, 12 k-points, spin-polarised): 9.4 min on 16 vCPUs (Intel Xeon).", "PBEsol+U single point (20 atoms, 12 k-points, spin-polarised): 6.2 min on 16 vCPUs (Intel Xeon).", "PBEsol+U single point (20 atoms, 12 k-points, spin-polarised): 98 s on 4 vCPUs (Intel Xeon).", "PBEsol+U search for the lowest filling of the orbitals (20 atoms, 12 k-points, spin-polarised, light settings): 8.8 min on 16 vCPUs (AMD EPYC).", "Together these used 155 vCPU-hours."]}}